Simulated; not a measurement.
{"formula": "Sr2Au3Ga5", "space_group": "Ibam", "property": "vacancy", "of": {"defect": "Sr vacancy", "charge": 0}, "method": {"name": "r²SCAN supercell, relaxed in a fixed cell", "program": "dft", "known_error": "In 25 pure metals the vacancy's energy was 0.3 eV from the measured one on average and up to 1.1 eV off; no alloy or metallic compound was checked, and of magnetic compounds only two oxides, whose O vacancies were 0.3 and 0.9 eV too high."}, "notes": ["It is in a supercell of 60 atoms that repeats every 10.8 Å.", "Its cell was run without spin, so no moment was looked for.", "In the compound the chemical potential of Sr is at most its element's, and wherever it is lower, the vacancy costs less by as much.", "The values leave out spin–orbit coupling."], "structure": {"cell": {"a": 10.784, "b": 12.499, "c": 6.275}, "sites": [["Sr", "8j", 0.2451, 0.3744, 0], ["Au", "4a", 0, 0, 0.25], ["Au", "8j", 0.1258, 0.6281, 0], ["Ga", "4b", 0.5, 0, 0.25], ["Ga", "8g", 0, 0.2426, 0.25], ["Ga", "8j", 0.1361, 0.1224, 0]], "relaxed_in": "r²SCAN", "starting_structure": "a calculated one from the Alexandria database"}, "values": {"formation_energy_with_its_atom_put_in_its_element_eV": 3.54, "the_same_with_no_atom_moved_eV": 3.64, "element_as": "fcc Sr (space group Fm-3m, ferromagnetic in r²SCAN, unlike the real metal; the moments lower that metal by about 8 meV per Sr atom)", "change_of_net_moment_muB": null}, "ground_state": {"method": "r²SCAN", "program": "dft", "energy_above_hull_meV_per_atom": 0, "magnetic_order": "none"}, "notes_on_the_results": {"notes": ["Relaxing moves the nearest atoms: 10 Ga by 0.05 to 0.18 Å inwards; 7 Au by 0.04 Å outwards on average.", "A learned potential (PET-OMat) gave DFT its first guess, and found no other low minimum by pushing the atoms around this vacancy."]}, "run_times": {"this_property": ["The learned potential PET-OMat, relaxations of a supercell with a vacancy (59 atoms, 1 defect position): 35 s on 16 vCPUs (AMD EPYC).", "r²SCAN relaxation in a fixed cell, 2 runs (16 k-points, 4 steps): 45 s (60 atoms) and 61 s (59 atoms) on 16 vCPUs (AMD EPYC).", "r²SCAN single point, 3 runs: from 39 s (59 atoms, 16 k-points) to 4.0 min (59 atoms, 135 k-points) on 16 vCPUs (AMD EPYC), summing to 6.6 min.", "r²SCAN single point (20 atoms, 48 k-points): 27 s on 4 vCPUs (Intel Xeon).", "Together these used 2.4 vCPU-hours.", "Its runs, timed or not, include those on the perfect crystal, but not any shared ones behind its element's energy."]}}